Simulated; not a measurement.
{"formula": "SrPb2IrO6", "space_group": "P2_1/c", "property": "Bader charges", "method": {"name": "r²SCAN, with Bader's analysis of the density", "program": "our DFT code", "known_error": "In our tests on over 100 crystals, our DFT code's and VASP's mean charges of an element differed by 0.01 e in the median, and by about 0.3 e at most, in perchlorates, where our DFT code's match a calculation with all the electrons."}, "notes": ["A Bader charge is not an oxidation state: in a salt it's usually smaller, and in an alloy it also counts how the atoms share the space.", "Our own script averages the atoms' charges, and gives any maximum of the density on a bond between two like atoms of a non-metal or metalloid to those atoms.", "Electrons between the atoms, as in an electride, count as an atom's unless the density has a maximum there.", "The values leave out spin–orbit coupling.", "The remaining notes are on the crystal's structure and ground state.", "Without a U, r²SCAN can turn an insulating oxide or halide with moments into a metal.", "The magnetic orders were compared without spin–orbit coupling, which is strong on Ir, and can change which is lowest.", "r²SCAN can give a metal moments that are too large, or that the real one lacks, and can choose the wrong order."], "values": {"mean_charges_e": {"Sr": 1.63, "Pb": 1.42, "Ir": 2.21, "O": -1.11}, "mean_basin_volumes_Å3": {"Sr": 16.5, "Pb": 21.2, "Ir": 10.7, "O": 13.4}}, "structure": {"cell": {"a": 5.606, "b": 6.361, "c": 10.078, "beta": 123.45}, "sites": [["Sr", "2a", 0, 0, 0], ["Pb", "4e", 0.2179, 0.0487, 0.7242], ["Ir", "2d", 0.5, 0, 0.5], ["O", "4e", 0.1836, 0.1591, 0.4811], ["O", "4e", 0.2506, 0.7408, 0.9256], ["O", "4e", 0.3772, 0.0709, 0.2839]], "relaxed_in": "r²SCAN", "starting_structure": "a calculated one from the Alexandria database"}, "ground_state": {"method": "r²SCAN", "program": "our DFT code", "energy_above_hull_meV_per_atom": 51, "magnetic_order": "antiferromagnetic"}, "notes_on_the_results": {"notes": ["The remaining notes are on the crystal's structure and ground state.", "Spin–orbit coupling takes the ground state's density of states at the Fermi level from 0.04 to 0.15 per eV per atom."]}, "run_times": {"this_property": ["Our DFT code, r²SCAN single point with Bader charges (20 atoms, 140 k-points, spin-polarised): 78 s on 16 vCPUs (Intel Xeon)."]}}